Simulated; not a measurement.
{"formula": "Zr7Co2Pd2", "space_group": "Imm2", "property": "Bader charges", "method": {"name": "r²SCAN, with Bader's analysis of the density", "program": "our DFT code", "known_error": "In our tests on over 100 crystals, our DFT code's and VASP's mean charges of an element differed by 0.01 e in the median, and by about 0.3 e at most, in perchlorates, where our DFT code's match a calculation with all the electrons."}, "notes": ["Sites are numbered by element in the order of the structure's list, and are given only where an element's atoms differ by 0.05 e or more.", "A Bader charge is not an oxidation state: in a salt it's usually smaller, and in an alloy it also counts how the atoms share the space.", "Our own script averages the atoms' charges, and gives any maximum of the density on a bond between two like atoms of a non-metal or metalloid to those atoms.", "Electrons between the atoms, as in an electride, count as an atom's unless the density has a maximum there.", "The remaining notes are on the crystal's structure and ground state.", "r²SCAN puts the magnetic metals Cr, Fe and Co too low in energy beside many of their compounds, so one that has been made can seem unstable, most of all where that element is among its competing phases."], "structure": {"cell": {"a": 3.341, "b": 14.22, "c": 9.043}, "sites": [["Zr", "2a", 0, 0, 0], ["Zr", "4d", 0, 0.1318, 0.3938], ["Zr", "4d", 0, 0.3112, 0.6108], ["Zr", "4d", 0, 0.3717, 0.2558], ["Co", "4d", 0, 0.2286, 0.9125], ["Pd", "2a", 0, 0, 0.6188], ["Pd", "2b", 0, 0.5, 0.7583]], "relaxed_in": "r²SCAN", "starting_structure": "a calculated one from the Alexandria database"}, "values": {"mean_charges_e": {"Zr": 1.1, "Co": -2.11, "Pd": -1.74}, "charges_of_unlike_sites_e": {"Zr1": 0.82, "Zr2": 1.24, "Zr3": 0.99, "Zr4": 1.21}, "mean_basin_volumes_Å3": {"Zr": 17.2, "Co": 21.9, "Pd": 25.4}}, "ground_state": {"method": "r²SCAN", "program": "our DFT code", "energy_above_hull_meV_per_atom": 89, "magnetic_order": "none"}, "run_times": {"this_property": ["Our DFT code, r²SCAN single point with Bader charges (11 atoms, 432 k-points): 46 s on 4 vCPUs (AMD EPYC)."]}}